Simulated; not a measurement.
{"formula": "HfTiMoCo", "space_group": "F-43m", "property": "magnetic ground state among collinear orders", "method": {"name": "r²SCAN", "program": "dft", "known_error": "On metals of V to Ni other than oxides and halides in our tests, it told rightly whether a magnet has a net moment or is an antiferromagnet in 82 of 96, made strong magnets' net moments 14% too large on average, and gave moments to 13 of 22 that have no magnetic order. Its competing phases and elements may have used any of our builds. Put on one zero, their energies agreed within 0.13 meV per atom in nine of ten, but about one magnetic run in fifty ended in another state."}, "notes": ["The moments are spins alone, and a site's is that within a sphere whose radius is about 0.4 of its atom's shortest bond.", "The values with spin–orbit coupling rest on a further run, with no atom moved and the spins started along c. All the others leave it out.", "r²SCAN puts the magnetic metals Cr, Fe and Co too low in energy beside many of their compounds, so one that has been made can seem unstable, most of all where that element is among its competing phases.", "Plain r²SCAN's moments in the antiferromagnetic metals that we tested were about right where the measured ones are large, but 1 to 2 μB too high where those are about 2 μB or less. Plain r²SCAN also gives moments, small or large, to many metals that have no magnetic order."], "caution": "Some of these results are doubtful; see the notes after them.", "structure": {"cell": {"a": 6.288}, "sites": [["Hf", "4a", 0, 0, 0], ["Ti", "4b", 0.5, 0.5, 0.5], ["Mo", "4c", 0.25, 0.25, 0.25], ["Co", "4d", 0.75, 0.75, 0.75]], "relaxed_in": "r²SCAN", "starting_structure": "a calculated one from the Alexandria database"}, "values": {"magnetic_order": "antiferromagnetic", "kind_of_order_is_decided_in_this_method": true, "net_moment_μB_per_formula_unit": 0.0, "site_moments_μB": {"Hf": [0.06, -0.06], "Ti": [0.1, -0.1], "Co": [0.82, -0.82]}, "with_spin_orbit": {"sizes_of_spin_moments_μB": {"Co": 0.85}}, "without_it_on_the_same_k_points": {"sizes_of_spin_moments_μB": {"Co": 0.87}}, "list_of_orders": [{"order": "the ground state's order (spins opposed in half of the Co–Co pairs at 4.43 Å)", "energy_meV_per_magnetic_atom": -9.4}, {"order": "spins opposed in 2/3 of the Co–Co pairs at 4.43 Å", "energy_meV_per_magnetic_atom": -4.3}, {"order": "no moments", "energy_meV_per_magnetic_atom": 0}]}, "ground_state": {"method": "r²SCAN", "program": "dft", "energy_above_hull_meV_per_atom": 128}, "notes_on_the_results": {"notes": ["By their coarse meshes of k-points, the list's energies can be several meV off.", "Spins are opposed in half of the Co–Co pairs at 4.45 Å and in all at 6.29 Å. The spins form alternating (111) layers, 3.6 Å apart. Only some starts reach its moments, and DFT often gives such a metal moments that the real one lacks, so this one's may not be real.", "This is the lowest state found from six collinear starts. The list's distances and energies, per Co, are from rougher runs with fewer k-points, on the structure relaxed from parallel spins. With the two compared states relaxed and with the full k-points, this state lies 10.1 meV per Co below the state without moments.", "In its magnetic order, a distortion strains the crystal by up to 0.2%, which is averaged out in the structure that is given."]}}